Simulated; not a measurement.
{"material": "amorphous Hf₀.₈Be₀.₂O₁.₁N₀.₄₇ on Si", "family": "amorphous insulators on silicon, germanium and other cubic channels", "design": {"channel": "Si", "host": "Hf", "guest": "Be", "share": 0.2, "nitrogen": 0.3}, "what": "one periodic stack of amorphous Hf₀.₈Be₀.₂O₁.₁N₀.₄₇ and Si(001), with two interfaces", "formula": "Be9Hf37N26O60Si88", "method": "A stack is periodic, with two abrupt interfaces on Si(001), and has no native oxide, interlayer, hydrogen or fixed charge. The insulator has just enough extra anions to take the electrons of the faces' cut bonds. The insulator was melted and quenched between the faces by the learned potential PET-MAD, with every mass set to 25 u, under restraints that keep the channel whole, its back bonds free of anions, the anions apart and the film unpolarised. Then r²SCAN relaxed it for up to about eight steps at one k-point, with the channel's inner planes held, and lined up the two sides by the potentials at their atoms. The insulator's edges are medians over 6 cells of the glass alone, which PET-MAD quenched and r²SCAN relaxed. They are from PBE0 with 1/ε∞ of exact exchange, in one snapshot of PET-MAD's zero-point and 300 K vibrations. The channel's edges are HSE06's at r²SCAN's lattice, with the valence edge raised as spin–orbit coupling raises r²SCAN's. The code is our DFT code, but for the channel's lattice and spin–orbit shift and the glass's ε∞, which are VASP's.", "check_against_measurements": {"summary": "This method failed its check, against internal photoemission from one group on 12 channels and photoemission from seven groups on silicon. Between channels, a change in the insulator's conduction edge over the channel's valence edge was 0.68 eV off (root mean square), where 0.5 was allowed and predicting no change gives 0.70. A change of insulator was 0.69 eV off for electrons, against 0.64, and 0.87 for holes, against 0.92. Without silica, both were about twice as far off as predicting no change. Against internal photoemission, the conduction edges of insulators other than silica lay 0.5 eV too low on silicon, on average, and 0.5 eV too high on germanium. Barriers for holes were 0.7 eV too high on average, and Al₂O₃'s and HfO₂'s on silicon 0.9 to 2.3 eV too high. Nine of the alloy channels weren't compared, SiGe among them. The channel's gap, which the barrier for electrons subtracts, is unchecked, as are the density, the permittivity and the bonds.", "properties": {}}, "caveats": ["The potential feels no long-range field, and it sets where the ions near the interface end up, and so the interface's dipole. Melting eight pairs again in r²SCAN moved their mean barriers by up to 0.7 eV, and the standard errors leave that out.", "A stack has a gap if r²SCAN gives it over 0.3 eV at its one k-point. The others are averaged in, and the mean is unsound if they are the majority.", "By our own rule, a cell is partly crystallised if its cations' strongest Bragg peak is over half a perfect crystal's. Glassy ones have 0.15 to 0.4 of it, and some lie between.", "The hybrid's gaps of these glasses can miss those of real films by about 2 eV either way. Silica's is 9.9 eV against a measured 8.9 (Afanas'ev and Stesmans, 2000)."], "against_photoemission": "This very pair wasn't compared. In the check's HfO₂ on Si, the insulator's conduction edge over the channel's valence edge is 0.65 eV below the median of 3 series of measurements (whose values span 0.1 eV), and the barrier for holes is 1.12 eV above the median of 6 series of measurements (whose values span 0.6 eV). In the check's Hf₀.₉Si₀.₁O₂ on Si, the insulator's conduction edge over the channel's valence edge is 0.25 eV below one group's measured value, and the barrier for holes is 0.63 eV above one group's measured value. Nitrogen moves the valence edge, and this design may miss by another amount.", "this_stack": {"electron_barrier_ev": 1.878, "hole_barrier_ev": 1.307, "r2scan_gap_at_one_k_point_ev": 0.131}, "mean_of_all_stacks": {"electron_barrier_ev": 1.17, "hole_barrier_ev": 2.009, "percent_with_a_gap": 80.0}, "partly_crystallised": false, "strongest_bragg_peak_of_the_cations": 0.287, "mean_atom_of_the_channel_faces": {"bonds_to_insulator_anions": 1.875, "bonds_to_insulator_cations": 0.0, "bonds_along_the_face": 0.125, "share_with_under_four_bonds": 0.0}, "largest_force_left_ev_angstrom": 0.059, "quench_ps": 14.1, "structure_from_learned_potential": {"lattice_angstrom": [[10.88, 0.0, 0.0], [0.0, 10.88, 0.0], [0.0, 0.0, 29.298]], "sites_fractional": [["Si", 0.9807, 0.985, 0.4576], ["Si", 0.2616, 0.2794, 0.4561], ["Si", 0.9947, 0.5377, 0.4641], ["Si", 0.2229, 0.7181, 0.4655], ["Si", 0.5214, 0.0267, 0.4679], ["Si", 0.6891, 0.1879, 0.4639], ["Si", 0.4925, 0.4674, 0.4652], ["Si", 0.7717, 0.7826, 0.4584], ["Si", 0.1074, 0.3864, 0.4174], ["Si", 0.3723, 0.1217, 0.4189], ["Si", 0.1274, 0.8684, 0.4174], ["Si", 0.3767, 0.6182, 0.4204], ["Si", 0.6254, 0.3598, 0.417], ["Si", 0.8622, 0.1252, 0.4175], ["Si", 0.6172, 0.8838, 0.4175], ["Si", 0.8712, 0.637, 0.4117], ["Si", 0.9942, 0.2495, 0.3722], ["Si", 0.2498, 0.9973, 0.372], ["Si", 0.0027, 0.7537, 0.3684], ["Si", 0.2482, 0.4999, 0.3718], ["Si", 0.4954, 0.2455, 0.3704], ["Si", 0.7463, 0.9982, 0.3699], ["Si", 0.4974, 0.7479, 0.3731], ["Si", 0.7479, 0.4958, 0.372], ["Si", 0.125, 0.125, 0.3249], ["Si", 0.375, 0.375, 0.3249], ["Si", 0.125, 0.625, 0.3249], ["Si", 0.375, 0.875, 0.3249], ["Si", 0.625, 0.125, 0.3249], ["Si", 0.875, 0.375, 0.3249], ["Si", 0.625, 0.625, 0.3249], ["Si", 0.875, 0.875, 0.3249], ["Si", 0.0, 0.0, 0.2785], ["Si", 0.25, 0.25, 0.2785], ["Si", 0.0, 0.5, 0.2785], ["Si", 0.25, 0.75, 0.2785], ["Si", 0.5, 0.0, 0.2785], ["Si", 0.75, 0.25, 0.2785], ["Si", 0.5, 0.5, 0.2785], ["Si", 0.75, 0.75, 0.2785], ["Si", 0.125, 0.375, 0.2321], ["Si", 0.375, 0.125, 0.2321], ["Si", 0.125, 0.875, 0.2321], ["Si", 0.375, 0.625, 0.2321], ["Si", 0.625, 0.375, 0.2321], ["Si", 0.875, 0.125, 0.2321], ["Si", 0.625, 0.875, 0.2321], ["Si", 0.875, 0.625, 0.2321], ["Si", 0.0, 0.25, 0.1857], ["Si", 0.25, 0.0, 0.1857], ["Si", 0.0, 0.75, 0.1857], ["Si", 0.25, 0.5, 0.1857], ["Si", 0.5, 0.25, 0.1857], ["Si", 0.75, 0.0, 0.1857], ["Si", 0.5, 0.75, 0.1857], ["Si", 0.75, 0.5, 0.1857], ["Si", 0.125, 0.125, 0.1393], ["Si", 0.375, 0.375, 0.1393], ["Si", 0.125, 0.625, 0.1393], ["Si", 0.375, 0.875, 0.1393], ["Si", 0.625, 0.125, 0.1393], ["Si", 0.875, 0.375, 0.1393], ["Si", 0.625, 0.625, 0.1393], ["Si", 0.875, 0.875, 0.1393], ["Si", 0.0003, 0.0033, 0.0909], ["Si", 0.2491, 0.2469, 0.0897], ["Si", 0.999, 0.5005, 0.0934], ["Si", 0.2518, 0.7494, 0.0932], ["Si", 0.4986, 0.0058, 0.0907], ["Si", 0.7512, 0.2428, 0.0916], ["Si", 0.5007, 0.5024, 0.0915], ["Si", 0.7473, 0.7488, 0.0912], ["Si", 0.113, 0.3725, 0.045], ["Si", 0.3741, 0.1227, 0.0394], ["Si", 0.1347, 0.8793, 0.0476], ["Si", 0.38, 0.636, 0.0442], ["Si", 0.625, 0.3683, 0.0474], ["Si", 0.874, 0.1239, 0.0399], ["Si", 0.6188, 0.8763, 0.0446], ["Si", 0.8757, 0.6199, 0.0459], ["Si", 0.9663, 0.279, 0.9925], ["Si", 0.2646, 0.9769, 0.9924], ["Si", 0.9984, 0.7619, 0.0048], ["Si", 0.259, 0.4911, 0.007], ["Si", 0.4826, 0.2772, 0.9953], ["Si", 0.77, 0.9658, 0.9967], ["Si", 0.469, 0.7904, 0.9933], ["Si", 0.7639, 0.4732, 0.0016], ["Be", 0.3538, 0.1432, 0.8658], ["O", 0.0298, 0.0469, 0.5069], ["Hf", 0.1124, 0.1172, 0.8985], ["O", 0.5606, 0.7488, 0.9504], ["Be", 0.6611, 0.1534, 0.7277], ["O", 0.2524, 0.0351, 0.8602], ["O", 0.7362, 0.9679, 0.9414], ["O", 0.067, 0.9056, 0.5794], ["N", 0.4783, 0.493, 0.8866], ["O", 0.8334, 0.6587, 0.5968], ["O", 0.6222, 0.9927, 0.6128], ["Hf", 0.6236, 0.6032, 0.9089], ["O", 0.3241, 0.7581, 0.7075], ["Hf", 0.7931, 0.0792, 0.6223], ["N", 0.0043, 0.2647, 0.8465], ["O", 0.9616, 0.4556, 0.6588], ["O", 0.6136, 0.5906, 0.5946], ["Hf", 0.1261, 0.7621, 0.7105], ["Hf", 0.295, 0.3009, 0.5698], ["O", 0.2384, 0.4661, 0.8656], ["N", 0.0485, 0.7337, 0.951], ["Hf", 0.6985, 0.6434, 0.6515], ["O", 0.6228, 0.2362, 0.6235], ["N", 0.1749, 0.9518, 0.7041], ["Hf", 0.8796, 0.3401, 0.8976], ["N", 0.4404, 0.9717, 0.672], ["Be", 0.4011, 0.8459, 0.5313], ["O", 0.3627, 0.3819, 0.9909], ["O", 0.0761, 0.7322, 0.6465], ["O", 0.1393, 0.1831, 0.6713], ["N", 0.4654, 0.2106, 0.8356], ["N", 0.1577, 0.5643, 0.7102], ["O", 0.7807, 0.4101, 0.5783], ["N", 0.2643, 0.7053, 0.864], ["O", 0.9842, 0.9921, 0.889], ["N", 0.098, 0.3393, 0.7532], ["N", 0.4548, 0.1998, 0.5497], ["O", 0.2002, 0.2427, 0.5057], ["O", 0.3753, 0.3705, 0.4687], ["Be", 0.1319, 0.1331, 0.5285], ["O", 0.9106, 0.2059, 0.6005], ["N", 0.5053, 0.6457, 0.7681], ["O", 0.3603, 0.2097, 0.635], ["O", 0.7585, 0.6593, 0.7923], ["Hf", 0.6158, 0.8731, 0.8994], ["O", 0.5394, 0.2306, 0.7215], ["N", 0.9612, 0.0944, 0.7594], ["N", 0.7447, 0.2233, 0.8618], ["O", 0.171, 0.1398, 0.5774], ["Hf", 0.3934, 0.5892, 0.8318], ["O", 0.9905, 0.5415, 0.795], ["O", 0.7689, 0.7332, 0.8944], ["O", 0.7163, 0.232, 0.5156], ["Hf", 0.4387, 0.5752, 0.5694], ["O", 0.3296, 0.615, 0.6327], ["N", 0.737, 0.0698, 0.6916], ["N", 0.8169, 0.3726, 0.7538], ["O", 0.8904, 0.501, 0.5017], ["Hf", 0.8652, 0.2264, 0.7949], ["O", 0.0574, 0.5394, 0.5753], ["O", 0.7377, 0.8393, 0.7402], ["Hf", 0.624, 0.0954, 0.8358], ["O", 0.3079, 0.1368, 0.757], ["Hf", 0.5995, 0.3127, 0.5596], ["Hf", 0.4264, 0.2979, 0.7742], ["Be", 0.1517, 0.5521, 0.5362], ["Be", 0.2147, 0.4332, 0.7355], ["O", 0.013, 0.2378, 0.9403], ["O", 0.5396, 0.9385, 0.7535], ["N", 0.5682, 0.497, 0.6913], ["Hf", 0.3525, 0.9607, 0.7351], ["Hf", 0.3433, 0.3895, 0.9184], ["N", 0.8563, 0.3772, 0.9703], ["Hf", 0.925, 0.8195, 0.6137], ["Hf", 0.1326, 0.6279, 0.902], ["N", 0.1173, 0.6156, 0.4864], ["O", 0.453, 0.4071, 0.6004], ["O", 0.4777, 0.9583, 0.5148], ["Hf", 0.748, 0.569, 0.5432], ["O", 0.9999, 0.4942, 0.8816], ["O", 0.2983, 0.7872, 0.5043], ["N", 0.3653, 0.8807, 0.9666], ["Hf", 0.1558, 0.5434, 0.6382], ["Hf", 0.3816, 0.8079, 0.6392], ["O", 0.6668, 0.5405, 0.9682], ["N", 0.9522, 0.9836, 0.6539], ["Hf", 0.8709, 0.6081, 0.8454], ["Be", 0.9743, 0.9743, 0.5497], ["Hf", 0.4575, 0.0705, 0.6023], ["O", 0.2732, 0.2345, 0.8962], ["O", 0.8468, 0.954, 0.5709], ["Hf", 0.9226, 0.8412, 0.9145], ["O", 0.5476, 0.7457, 0.6646], ["N", 0.3193, 0.4678, 0.7771], ["Hf", 0.8851, 0.966, 0.7189], ["O", 0.9614, 0.7881, 0.7391], ["O", 0.3074, 0.949, 0.6015], ["Hf", 0.6701, 0.5055, 0.7523], ["N", 0.1736, 0.3679, 0.6182], ["O", 0.886, 0.8647, 0.9877], ["N", 0.5691, 0.4066, 0.7964], ["N", 0.5234, 0.7425, 0.8573], ["Hf", 0.9563, 0.3799, 0.5988], ["O", 0.9957, 0.7335, 0.8639], ["O", 0.326, 0.3715, 0.6971], ["O", 0.7027, 0.1346, 0.7774], ["Hf", 0.6027, 0.7941, 0.792], ["Hf", 0.9638, 0.4674, 0.7282], ["Hf", 0.5005, 0.3315, 0.6645], ["N", 0.5602, 0.4884, 0.5176], ["Hf", 0.3941, 0.5797, 0.7189], ["Hf", 0.3451, 0.8715, 0.8607], ["O", 0.7694, 0.8188, 0.6548], ["Hf", 0.1374, 0.0215, 0.6323], ["O", 0.7222, 0.7155, 0.5033], ["O", 0.5046, 0.2808, 0.9395], ["O", 0.4393, 0.7628, 0.5733], ["Hf", 0.5977, 0.3565, 0.8598], ["Hf", 0.1279, 0.1513, 0.7366], ["O", 0.3444, 0.8696, 0.7955], ["Be", 0.2401, 0.2831, 0.6576], ["O", 0.8803, 0.881, 0.474], ["O", 0.2828, 0.4936, 0.544], ["O", 0.1759, 0.0448, 0.9556], ["O", 0.4937, 0.9981, 0.8798], ["Be", 0.8285, 0.7244, 0.7441], ["O", 0.6969, 0.9222, 0.8389], ["O", 0.226, 0.52, 0.9521], ["N", 0.7481, 0.4805, 0.8754], ["Hf", 0.6178, 0.9199, 0.6858], ["O", 0.8102, 0.6057, 0.7101], ["Hf", 0.1041, 0.4098, 0.822]]}, "structure_after_r2scan": {"lattice_angstrom": [[10.88, 0.0, 0.0], [0.0, 10.88, 0.0], [0.0, 0.0, 29.298]], "sites_fractional": [["Si", 0.9832, 0.9871, 0.4607], ["Si", 0.2641, 0.2825, 0.4591], ["Si", 0.9966, 0.5397, 0.467], ["Si", 0.2294, 0.7161, 0.4678], ["Si", 0.5232, 0.0288, 0.4708], ["Si", 0.6915, 0.1888, 0.4665], ["Si", 0.4949, 0.4683, 0.4681], ["Si", 0.775, 0.7851, 0.4615], ["Si", 0.1101, 0.388, 0.4186], ["Si", 0.3741, 0.1229, 0.4207], ["Si", 0.1308, 0.8704, 0.4196], ["Si", 0.3806, 0.6175, 0.4204], ["Si", 0.628, 0.3607, 0.4184], ["Si", 0.8643, 0.1273, 0.4191], ["Si", 0.6187, 0.8859, 0.4193], ["Si", 0.8716, 0.638, 0.4132], ["Si", 0.9959, 0.2512, 0.3731], ["Si", 0.2513, 0.999, 0.373], ["Si", 0.0049, 0.7547, 0.3704], ["Si", 0.2494, 0.5007, 0.3727], ["Si", 0.4968, 0.2469, 0.3718], ["Si", 0.7484, 0.9993, 0.3711], ["Si", 0.4999, 0.7495, 0.3739], ["Si", 0.7487, 0.4968, 0.3728], ["Si", 0.125, 0.125, 0.3249], ["Si", 0.375, 0.375, 0.3249], ["Si", 0.125, 0.625, 0.3249], ["Si", 0.375, 0.875, 0.3249], ["Si", 0.625, 0.125, 0.3249], ["Si", 0.875, 0.375, 0.3249], ["Si", 0.625, 0.625, 0.3249], ["Si", 0.875, 0.875, 0.3249], ["Si", 0.0, 0.0, 0.2785], ["Si", 0.25, 0.25, 0.2785], ["Si", 0.0, 0.5, 0.2785], ["Si", 0.25, 0.75, 0.2785], ["Si", 0.5, 0.0, 0.2785], ["Si", 0.75, 0.25, 0.2785], ["Si", 0.5, 0.5, 0.2785], ["Si", 0.75, 0.75, 0.2785], ["Si", 0.125, 0.375, 0.2321], ["Si", 0.375, 0.125, 0.2321], ["Si", 0.125, 0.875, 0.2321], ["Si", 0.375, 0.625, 0.2321], ["Si", 0.625, 0.375, 0.2321], ["Si", 0.875, 0.125, 0.2321], ["Si", 0.625, 0.875, 0.2321], ["Si", 0.875, 0.625, 0.2321], ["Si", 0.0, 0.25, 0.1857], ["Si", 0.25, 0.0, 0.1857], ["Si", 0.0, 0.75, 0.1857], ["Si", 0.25, 0.5, 0.1857], ["Si", 0.5, 0.25, 0.1857], ["Si", 0.75, 0.0, 0.1857], ["Si", 0.5, 0.75, 0.1857], ["Si", 0.75, 0.5, 0.1857], ["Si", 0.125, 0.125, 0.1393], ["Si", 0.375, 0.375, 0.1393], ["Si", 0.125, 0.625, 0.1393], ["Si", 0.375, 0.875, 0.1393], ["Si", 0.625, 0.125, 0.1393], ["Si", 0.875, 0.375, 0.1393], ["Si", 0.625, 0.625, 0.1393], ["Si", 0.875, 0.875, 0.1393], ["Si", 0.0019, 0.0018, 0.0921], ["Si", 0.2503, 0.2465, 0.0908], ["Si", 0.9996, 0.4993, 0.0943], ["Si", 0.2542, 0.7486, 0.094], ["Si", 0.5, 0.0049, 0.092], ["Si", 0.7528, 0.2418, 0.0928], ["Si", 0.5015, 0.5014, 0.0925], ["Si", 0.7492, 0.7479, 0.0921], ["Si", 0.1151, 0.3719, 0.0464], ["Si", 0.3752, 0.122, 0.0414], ["Si", 0.1381, 0.8802, 0.0494], ["Si", 0.3848, 0.6372, 0.0451], ["Si", 0.6271, 0.368, 0.0494], ["Si", 0.8782, 0.1243, 0.0418], ["Si", 0.6227, 0.8771, 0.0463], ["Si", 0.877, 0.619, 0.047], ["Si", 0.9691, 0.2792, 0.995], ["Si", 0.2671, 0.9777, 0.9944], ["Si", 0.0047, 0.7594, 0.0079], ["Si", 0.262, 0.4915, 0.0098], ["Si", 0.4828, 0.2769, 0.9992], ["Si", 0.779, 0.9646, 0.9999], ["Si", 0.4751, 0.792, 0.9954], ["Si", 0.7648, 0.473, 0.0038], ["Be", 0.3562, 0.1496, 0.8671], ["O", 0.0317, 0.0511, 0.5096], ["Hf", 0.1172, 0.1207, 0.8998], ["O", 0.571, 0.7538, 0.954], ["Be", 0.6647, 0.1533, 0.731], ["O", 0.2624, 0.0355, 0.8635], ["O", 0.7497, 0.9691, 0.9446], ["O", 0.0684, 0.9116, 0.5816], ["N", 0.4862, 0.4924, 0.8904], ["O", 0.8371, 0.6619, 0.5997], ["O", 0.624, 0.0005, 0.6171], ["Hf", 0.63, 0.6056, 0.9115], ["O", 0.3266, 0.7649, 0.713], ["Hf", 0.7978, 0.0863, 0.6259], ["N", 0.0134, 0.2662, 0.8504], ["O", 0.9676, 0.4611, 0.6616], ["O", 0.6168, 0.5923, 0.5978], ["Hf", 0.1274, 0.7646, 0.7142], ["Hf", 0.2989, 0.304, 0.5732], ["O", 0.2463, 0.4741, 0.8696], ["N", 0.0561, 0.7319, 0.9544], ["Hf", 0.702, 0.6484, 0.6545], ["O", 0.6337, 0.2452, 0.6269], ["N", 0.1757, 0.957, 0.7113], ["Hf", 0.8871, 0.3414, 0.9001], ["N", 0.4415, 0.9721, 0.6757], ["Be", 0.4092, 0.8423, 0.5338], ["O", 0.365, 0.3814, 0.9952], ["O", 0.0826, 0.74, 0.6497], ["O", 0.1471, 0.1847, 0.6746], ["N", 0.4723, 0.2123, 0.8388], ["N", 0.1647, 0.5679, 0.7136], ["O", 0.7853, 0.4137, 0.5809], ["N", 0.2737, 0.7106, 0.8666], ["O", 0.9944, 0.991, 0.8917], ["N", 0.1012, 0.3402, 0.7564], ["N", 0.4595, 0.2013, 0.5532], ["O", 0.2023, 0.2467, 0.5084], ["O", 0.3773, 0.3734, 0.4721], ["Be", 0.1351, 0.1367, 0.5314], ["O", 0.9202, 0.2111, 0.6062], ["N", 0.5073, 0.648, 0.7718], ["O", 0.3666, 0.2124, 0.638], ["O", 0.762, 0.6621, 0.7958], ["Hf", 0.6305, 0.875, 0.9017], ["O", 0.5464, 0.2333, 0.7239], ["N", 0.9668, 0.095, 0.7632], ["N", 0.7516, 0.2244, 0.8654], ["O", 0.1753, 0.1438, 0.5804], ["Hf", 0.3991, 0.5892, 0.8354], ["O", 0.0015, 0.5442, 0.7983], ["O", 0.7794, 0.7339, 0.8981], ["O", 0.7193, 0.2325, 0.518], ["Hf", 0.4423, 0.5788, 0.5723], ["O", 0.3367, 0.6164, 0.6376], ["N", 0.7443, 0.0731, 0.695], ["N", 0.8232, 0.3815, 0.7596], ["O", 0.895, 0.5032, 0.505], ["Hf", 0.874, 0.2297, 0.7973], ["O", 0.0619, 0.5419, 0.5776], ["O", 0.7354, 0.8397, 0.7431], ["Hf", 0.6306, 0.0981, 0.8378], ["O", 0.3128, 0.136, 0.7624], ["Hf", 0.6034, 0.3149, 0.5625], ["Hf", 0.4311, 0.2989, 0.776], ["Be", 0.1563, 0.5544, 0.5387], ["Be", 0.2205, 0.4321, 0.7379], ["O", 0.0176, 0.2362, 0.9438], ["O", 0.5515, 0.9619, 0.7552], ["N", 0.5684, 0.501, 0.6954], ["Hf", 0.361, 0.9613, 0.7389], ["Hf", 0.3497, 0.3909, 0.9214], ["N", 0.8594, 0.3769, 0.9739], ["Hf", 0.9282, 0.8246, 0.6161], ["Hf", 0.14, 0.6295, 0.9038], ["N", 0.1208, 0.6165, 0.4882], ["O", 0.4579, 0.4102, 0.603], ["O", 0.4797, 0.9582, 0.5173], ["Hf", 0.7514, 0.5736, 0.5466], ["O", 0.0068, 0.4954, 0.8844], ["O", 0.3095, 0.7742, 0.5079], ["N", 0.3675, 0.8791, 0.97], ["Hf", 0.1599, 0.5471, 0.6411], ["Hf", 0.3843, 0.8083, 0.6433], ["O", 0.666, 0.5411, 0.9717], ["N", 0.9563, 0.9849, 0.6577], ["Hf", 0.8775, 0.61, 0.8474], ["Be", 0.9747, 0.9798, 0.5526], ["Hf", 0.4569, 0.0696, 0.6051], ["O", 0.2746, 0.2402, 0.897], ["O", 0.848, 0.9608, 0.5744], ["Hf", 0.9319, 0.8407, 0.9173], ["O", 0.5505, 0.7496, 0.6684], ["N", 0.3195, 0.4677, 0.7815], ["Hf", 0.8893, 0.9671, 0.7229], ["O", 0.9622, 0.7879, 0.743], ["O", 0.3063, 0.9499, 0.6064], ["Hf", 0.6738, 0.5114, 0.756], ["N", 0.1833, 0.3727, 0.6228], ["O", 0.8939, 0.8632, 0.9922], ["N", 0.5708, 0.4092, 0.7992], ["N", 0.5329, 0.7417, 0.8628], ["Hf", 0.9595, 0.3863, 0.6015], ["O", 0.0045, 0.7339, 0.8674], ["O", 0.3316, 0.3689, 0.7021], ["O", 0.7115, 0.1429, 0.7804], ["Hf", 0.5942, 0.8048, 0.7942], ["Hf", 0.9706, 0.4689, 0.7315], ["Hf", 0.5072, 0.3345, 0.6672], ["N", 0.5626, 0.4909, 0.5203], ["Hf", 0.3964, 0.5827, 0.7221], ["Hf", 0.3596, 0.8744, 0.8672], ["O", 0.7737, 0.8221, 0.6578], ["Hf", 0.1388, 0.0267, 0.6353], ["O", 0.7238, 0.7195, 0.5062], ["O", 0.5039, 0.2773, 0.9439], ["O", 0.4458, 0.7675, 0.5777], ["Hf", 0.6055, 0.36, 0.8616], ["Hf", 0.1343, 0.1464, 0.7395], ["O", 0.3914, 0.8734, 0.8019], ["Be", 0.2479, 0.2853, 0.6618], ["O", 0.8843, 0.8821, 0.4774], ["O", 0.2861, 0.4974, 0.5472], ["O", 0.1804, 0.0484, 0.9581], ["O", 0.5068, 0.9995, 0.8865], ["Be", 0.8269, 0.7264, 0.7477], ["O", 0.7022, 0.9242, 0.8404], ["O", 0.231, 0.5207, 0.9553], ["N", 0.7556, 0.483, 0.8786], ["Hf", 0.6226, 0.9259, 0.6881], ["O", 0.8102, 0.6089, 0.713], ["Hf", 0.1152, 0.4119, 0.8244]]}, "definitions": "The barrier for holes is the channel's valence edge less the insulator's, and that for electrons is the insulator's conduction edge less the channel's. By our own rule, the glass's valence edge passes over one filled level for every 20 anions, which in oxides usually puts it 0.2 to 0.7 eV under the highest, and with nitrogen can put it further. Its conduction edge passes over up to as many empty levels that are spread over fewer than ten atoms.", "run_times": ["r²SCAN and HSE06 on the channel's crystal in our DFT code (8 atoms): 26 s on 16 vCPUs (Intel Xeon).", "melt, quench and vibrations of the glass with PET-MAD, 6 runs (108 atoms): 1,067 to 4,446 s each on 4 vCPUs (AMD EPYC, Intel Xeon).", "r²SCAN relaxation of the glass in our DFT code, 6 runs (108 atoms): 284 to 1,120 s each on 16 vCPUs (AMD EPYC, Intel Xeon).", "levels of the glass in our DFT code, once with HSE06 and twice with dielectric-dependent PBE0, 6 runs (108 atoms): 566 to 834 s each on 16 vCPUs (AMD EPYC, Intel Xeon).", "melt and quench of the insulator on the channel with PET-MAD, 10 runs (220 atoms): 476 to 1,952 s each on 16 vCPUs (AMD EPYC, Intel Xeon).", "r²SCAN relaxation of the stack in our DFT code, 10 runs (220 atoms): 134 to 892 s each on 16 vCPUs (AMD EPYC, Intel Xeon)."]}